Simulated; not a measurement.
{"formula": "In2O3", "space_group": "Pbcn", "property": "point defect", "of": {"defect": "Zr on In's site"}, "method": {"name": "r²SCAN supercell at one k-point, searched from several starting structures in PBEsol, corrected for its size, and set against HSE06's band edges", "program": "VASP 6.6.1, with our DFT code for the band edges and the permittivity, and pydefect 0.10.1 for the correction", "known_error": "Twenty donors' levels were 0.15 eV from measured ones on average, but the seven deeper than 0.1 eV were 0.4 off and the worst 1.4; formation energies were 0.5 eV off for Schottky and Frenkel pairs, nearly all in halides, and a like calculation of neutral oxygen vacancies was 0.8 eV off."}, "notes": ["Charges from +1 to −1 were calculated, in a supercell of 80 atoms whose images lie 11.0 Å apart. There, at one mean-value k-point, away from Γ, VASP relaxed ten defect structures with PBEsol, and then, with r²SCAN, the best at each charge that the defect held. A relaxation stops, often at its first step in the second functional, once it is predicted to gain under 4 meV more in the first or 8 meV in the second, and that gain is counted. One that runs out of steps may have up to 50 meV left. The size correction (after Kumagai and Oba) uses a static permittivity of 12.1 to 15.0 by axis.", "O₂ is taken as no richer than at 1000 K and 1 bar, and all else is at 0 K.", "The remaining notes are on the crystal's structure and ground state.", "The gap of an oxide of Zn, Cd, In or tetravalent Sn in r²SCAN is often half the real one."], "caution": "Some of these results are doubtful; see the notes after them.", "structure": {"cell": {"a": 7.974, "b": 5.516, "c": 5.611}, "sites": [["In", "8d", 0.1146, 0.2475, 0.0288], ["O", "4c", 0, 0.9573, 0.25], ["O", "8d", 0.1508, 0.3903, 0.3955]], "relaxed_in": "r²SCAN", "starting_structure": "a calculated one from the Materials Project"}, "values": {"host_band_gap_eV": 2.48, "stable_charges": [1, 0], "transition_levels": [{"charges": "+1/0", "above_valence_band_eV": 2.46, "below_conduction_band_eV": 0.01, "kind": "shallow donor"}], "formation_energy_with_fermi_level_at_valence_band_top_eV": {"+1": -2.69, "0": -0.22}, "formation_energy_with_fermi_level_in_mid_gap_eV": -1.45, "growth_for_these_energies": {"favours_the_defect": "most", "chemical_potentials_from_elements_at_0_K_eV": {"Zr": -5.48, "In": -0.22}, "in_equilibrium_with": ["solid InO from Alexandria", "solid ZrO₂ from the Materials Project"]}}, "ground_state": {"method": "r²SCAN", "program": "our DFT code", "energy_above_hull_meV_per_atom": 39, "magnetic_order": "none"}, "notes_on_the_results": {"notes": ["Its formation energy is below zero at every Fermi level, so either the crystal takes up this defect in bulk, or a competing phase that would limit it isn't listed.", "Aligned by the mean electrostatic potential, HSE06's valence-band top lies 0.74 eV below r²SCAN's, and its conduction-band bottom 0.15 eV above r²SCAN's, whose gap is 1.59 eV with the supercell's settings. Unless it is said below, a deep level stays put while those edges move, so its depth changes by that edge's shift.", "The level (+1/0) is shallow: no deeper state of its electron was found by a search that began in PBEsol, and a hydrogen-like model with a calculated band mass of 0.18 free-electron masses binds it by roughly 0.014 eV.", "At a charge of +1, it has 6 O at 2.07 to 2.26 Å, where In had 6 O at 2.14 to 2.30 Å.", "Where Zr has a partly filled d or f shell, its levels are less sure, since r²SCAN misplaces such a shell. At a charge of −1 the extra electrons spread widely from each of the search's usual starting structures that settled in PBEsol, whose conduction band lies too low. So four distorted starting structures were relaxed again at a k-point where that band lies 1.04 eV higher. None gave a settled structure with those electrons localised in the gap. A DX centre isn't ruled out.", "Only the nearest neighbours are listed, so longer bonds may be left out. HSE06 often makes so wide a gap too narrow, by a few tenths of an eV or, in the widest, by over 2 eV, so levels may lie further from one edge or both than is given, and one just inside the true gap may be missed. The edges' error also passes into the formation energies of charged states, and of those with a shallow or localised carrier.", "The remaining notes are on the crystal's structure and ground state.", "The crystal lies 39 meV per atom above another structure of this formula, a measured one (COD 2310009) in space group Ia-3."]}, "run_times": {"this_property": ["Our DFT code, r²SCAN single point (20 atoms, 36 k-points): 10 s on 4 vCPUs (AMD EPYC).", "Our DFT code, HSE06 single point with band energies (20 atoms, 32 k-points, bands at 2 k-points): 2.6 min on 16 vCPUs (Intel Xeon).", "Our DFT code, r²SCAN single point with band energies (20 atoms, 90 k-points, bands at 4 k-points): 10 s on 4 vCPUs (AMD EPYC).", "Our DFT code, r²SCAN DFPT Γ-point phonons, permittivity and Born charges with their ground state (20 atoms, 72 k-points, further k-points of its own for the field's response): 2.3 min on 16 vCPUs (AMD EPYC).", "pydefect, finite-size charge corrections, 9 runs: 2 s each on 4 vCPUs (AMD EPYC), summing to 18 s.", "Its runs, timed or not, include those on the perfect crystal, and any on an element, but not those behind its hull of competing phases."]}}